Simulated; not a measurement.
{"series": "The residual resistivity of TaSi2 (C40) with Ta on sites of Si", "what_changes": "their number", "about": "These values are gathered from the members' own records, and the series may have further members that aren't given here. A pair of members is compared in the methods that have both. The methods disagree on it if two put it in opposite orders, each by more than any stated margin, and it's otherwise too close to tell if one is within that margin. Signs are counted likewise. A percentage is null where the mean size is within the margin. Agreement between methods doesn't show that they're right.", "quantities": [{"quantity": "the residual resistivity, in µΩ·cm", "methods_and_checks": ["The Kubo–Greenwood formula on plane-wave DFT in VASP, with our own extrapolation from an added scattering rate η to none, in three random supercells of about 200 sites, with their atoms at rest after relaxations by a learned potential and then PBEsol. The cells' scatter leaves a value unsure by several per cent or more, in all the methods alike, so close members' order is unsure. We didn't calculate whether a crystal would hold so much disorder. We compared about 680 of our results with about 3 defects for each 100 sites, in PBEsol, with the dilute limit by another method and program, which they needn't match exactly. In hosts with ample carriers, about 530 defects with no spin gave a median of 0.99 times that limit, with four fifths between 0.78 and 1.22 times, and all between 0.3 and 2.5. Another 70 weak scatterers, whose limit is under 5 µΩ·cm, gave 0.8 to 2.3 times, and 34 that were run with spin 0.2 to 1.9. In semimetals and other hosts with few carriers, 46 gave 0.1 to 3.3 times. That leaves out the cases that we call unresolved and ten whose guests lay in another place, and no larger amount was compared. The functionals share these errors, so their spread is no bound on them. This method narrowly passed its lab check on crystals. r²SCAN (or PBEsol, for three with moments) was off by a factor of 1.32 on average, where our limit for passing is 1.35, against the measured residual resistivities of 21 crystals with 2 to 26% of vacancies or solutes. It gave 0.6 to 1.3 times the measured value, but 3.5 times for one nitride whose perfect crystal is unstable. It put in the right order all ten pairs that differ only in amount, and whose measured values differ by over 20%. None had interstitials or exchanged atoms, and none was of NiAl, TiN, Ru, Mo, Rh or Ir."], "members": [{"member": "3.2 for each 100 of all its sites, which is 5% of its Si sites", "r²SCAN": 112.0, "PBEsol": 114.0, "LDA": 116.0}, {"member": "5.8 for each 100 of all its sites, which is 9% of its Si sites", "r²SCAN": 175.0, "PBEsol": 172.0, "LDA": 173.0}, {"member": "12.2 for each 100 of all its sites, which is 18% of its Si sites", "r²SCAN": 203.0, "PBEsol": 195.0, "LDA": 194.0}], "agreement": {"margin": 2.0, "all methods": {"on_each_member's_sign": {"agree": 3, "disagree": 0}, "on_each_pair's_order": {"agree": 3, "disagree": 0}}, "PBEsol against r²SCAN": {"on_each_member's_sign": {"agree": 3, "disagree": 0}, "on_each_pair's_order": {"agree": 3, "disagree": 0}, "mean_difference": -3.0, "mean_absolute_difference_as_percent_of_the_mean_size": 2.7, "mean_absolute_difference_in_changes_between_members_as_percent_of_their_mean_size": 11.0}, "LDA against r²SCAN": {"on_each_member's_sign": {"agree": 3, "disagree": 0}, "on_each_pair's_order": {"agree": 3, "disagree": 0}, "mean_difference": -2.33, "mean_absolute_difference_as_percent_of_the_mean_size": 3.1, "mean_absolute_difference_in_changes_between_members_as_percent_of_their_mean_size": 14.3}}}]}